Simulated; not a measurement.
{"title": "Sb₂(g) → Sb₂*, on InAs(110)", "sort": "adsorption of a growth species", "process": "epitaxy on InAs from the vapour, or its doping, pretreatment or contamination", "equation": "Sb₂(g) → Sb₂*", "surface": "InAs(110): unreconstructed, and the face of cleavage rather than the usual one of growth. It is clean. In the equation, * marks a group on the surface.", "molecules": ["diantimony"], "series": [{"series": "adsorption of a growth species, as the reaction changes (crystal: InAs; face: (110); cover: none)", "what_changes": "the reaction", "here": "Sb₂(g) → Sb₂*"}, {"series": "adsorption of a growth species, as the crystal changes (reaction: Sb₂(g) → Sb₂*; face: (110); cover: none)", "what_changes": "the crystal", "here": "InAs"}, {"series": "adsorption of a growth species, as the face changes (reaction: Sb₂(g) → Sb₂*; crystal: InAs; cover: none)", "what_changes": "the face", "here": "(110)"}], "method": {"slab": "The slab has 5 atomic layers, and was built at the bulk's r²SCAN+rVV10 lattice constants. Its lowest layer is held, as is the underside's ending of H. The top's reconstruction and cover were chosen, and weren't tested against others. For this record DFT relaxed all but the 24 held atoms of the slab's 72 (In₃₀As₃₀H₁₂), in a periodic cell of 12.90 by 12.17 Å at 90° (1.57 nm²) that is 25 Å high.", "dft": "Plane-wave PAW DFT in our DFT code, with a cutoff of 510 eV (around which the plane waves fade out), a 2×2 mesh of k-points shifted from Γ by 0.5 and 0.5 of a step, Gaussian smearing of 0.02 eV and a dipole correction. Each gas is one molecule in a box, at the same cutoff. Structures were converged on r²SCAN+rVV10's own forces, to 0.03 eV/Å unless a doubt says otherwise, by our optimiser, in which a learned potential only chooses the next point. Each energy is then a single point with a search for lower electronic states, magnetic ones included. The values in HSE06-D3(BJ), rev-vdW-DF2, RPBE and ωB97M-V are such single points on r²SCAN+rVV10's structures, and not those methods' own minima or saddles. RPBE has no dispersion term, so can put a state that dispersion binds, as it does a large adsorbed molecule, far too high.", "search": "Where a state's sites or forms were searched, that was done with the potential PET-MAD (PET-MAD-S 1.6, learned from r²SCAN without spin), with D3(BJ) added. DFT relaxed the lowest few, and its lowest is given, passing over any that were seen to have split or swapped atoms. A lower form may exist. The potential also began with the molecule inside the surface's bonds, and from the forms that like molecules took on like faces.", "warnings": "The optimiser's points go through the program's interface for dynamics, which can warn of a trajectory's energy whenever the search jumps to an unrelated structure. A real change of electronic state at a given structure shows against its single point, and is then listed as a doubt."}, "known_errors": ["This sort of step hasn't been checked against measurements. Where 17 of our saddles' energies from the gas were set against experiments, mostly for small molecules on silicon and metals, r²SCAN+rVV10 was off by 0.38 eV on average (70% of their mean size), and too low in 16. On the same structures the error was 0.30 eV (55%) in rev-vdW-DF2, 0.28 eV (51%) in RPBE.", "On our structures, mostly of non-metals, VASP's single points repeated 133 of r²SCAN+rVV10's barriers to 0.008 eV on average (1% of their mean size), and 159 reaction energies to 0.012 eV (1%). A finer k-mesh moved such values by under 0.01 eV on average (under 1%), and by 0.17 eV at most.", "Energies are electronic ones, extrapolated to no smearing, with no zero-point, thermal or entropy terms and no spin–orbit coupling. They hold for this slab and coverage, and the slab's size wasn't varied for this case."], "doubts": ["Some of these results are doubtful; see the notes after them."], "values": [{"quantity": "adsorption energy", "definition": "The energy with the molecule in the lowest place that was found, less that of the surface and the molecule apart, so it's negative where it binds. No path from the gas was calculated.", "eV": {"r²SCAN+rVV10": -1.95, "HSE06-D3(BJ)": -2.39, "rev-vdW-DF2": -1.82, "RPBE": -1.1, "ωB97M-V": -1.79}, "agreement": "The slab's 4 methods with dispersion agree on the sign, and span 0.60 eV, or 31% of r²SCAN+rVV10's value. RPBE, without dispersion, has the same sign as r²SCAN+rVV10."}], "notes": ["In ωB97M-V the atoms' moments differ much from r²SCAN+rVV10's in the state “Sb₂ in the gas”."], "states": {"about": "All of these are r²SCAN+rVV10's, unless a key names another method. An atom's number is its place in the cell, and a bonded neighbour is any atom within about 1.3 times the sum of the covalent radii, which at a saddle can be a mere contact. A slab's gap and edges are those of the whole thin slab at its k-points, surface states and underside included, so they aren't the material's own. Those points omit Γ, so they can overstate even the slab's gap, and serve only to compare states. Where a molecule has no bound empty level, its LUMO is a state of its box. The dipole is the whole cell's, and is positive where its positive end is on top.", "each": [{"state": "the surface", "formula": "In₃₀As₃₀H₁₂", "forms_relaxed_by_dft": 1, "gap_eV": {"r²SCAN+rVV10": 1.79, "HSE06-D3(BJ)": 2.13}, "band_edges_from_the_vacuum_eV": {"r²SCAN+rVV10": {"highest_filled": -5.36, "lowest_empty": -3.57}, "HSE06-D3(BJ)": {"highest_filled": -5.51, "lowest_empty": -3.38}}, "dipole_e_Å": 0.12}, {"state": "Sb₂ in the gas", "formula": "Sb₂", "bonded_neighbours_Å": {"Sb1": "Sb2 2.48", "Sb2": "Sb1 2.48"}, "bader_charges_e": {"Sb1": 0.0, "Sb2": 0.0}, "homo_lumo_gap_eV": {"r²SCAN+rVV10": 2.58, "HSE06-D3(BJ)": 3.0}}, {"state": "Sb₂ on the surface", "formula": "In₃₀Sb₂As₃₀H₁₂", "forms_relaxed_by_dft": 13, "bonded_neighbours_Å": {"Sb73": "As4 2.66, Sb74 2.84, In16 2.89", "Sb74": "As6 2.74, Sb73 2.84, In1 2.99"}, "bader_charges_e": {"Sb73": -0.05, "Sb74": 0.02}, "gap_eV": {"r²SCAN+rVV10": 1.29, "HSE06-D3(BJ)": 1.63}, "band_edges_from_the_vacuum_eV": {"r²SCAN+rVV10": {"highest_filled": -5.33, "lowest_empty": -4.04}, "HSE06-D3(BJ)": {"highest_filled": -5.48, "lowest_empty": -3.85}}, "dipole_e_Å": 0.1, "positions_Å": "In1 -0.19 0.01 15.96; As4 2.24 5.66 17.46; As6 -1.79 4.31 15.94; In16 2.04 2.83 13.91; Sb73 2.07 3.09 16.78; Sb74 -0.58 2.49 17.59"}]}, "notes_on_the_results": {"doubts": ["With the molecule on it, the slab's own As4–In16 parted, so the adsorption energy includes that opening."]}, "run_times": ["relaxations with the learned potential PET-MAD and D3(BJ), 3 runs (74 atoms): 55 to 109 s each on 8 vCPUs (AMD EPYC, Intel Xeon).", "r²SCAN+rVV10 relaxation in our DFT code, with the learned potential PET-MAD choosing the steps, 14 runs (72 to 74 atoms): 66 to 491 s each on 16 vCPUs (AMD EPYC, Intel Xeon).", "r²SCAN+rVV10 single point in our DFT code, with a search for lower electronic states, 14 runs (72 to 74 atoms): 110 to 961 s each on 16 vCPUs (AMD EPYC, AMD EPYC 9755, Intel Xeon, Intel Xeon 6975P-C).", "rev-vdW-DF2 single point in our DFT code, with a search for lower electronic states, 2 runs (72 to 74 atoms): 142 to 147 s each on 16 vCPUs (AMD EPYC, Intel Xeon Platinum 8488C).", "RPBE single point in our DFT code, with a search for lower electronic states, 2 runs (72 to 74 atoms): 65 to 115 s each on 16 vCPUs (AMD EPYC, AMD EPYC 9755).", "HSE06-D3(BJ) single point in our DFT code, with a search for lower electronic states (72 atoms): 1,589 s on 16 vCPUs (Intel Xeon Platinum 8488C).", "ωB97M-V single point in our DFT code, with a search for lower electronic states (72 atoms): 4,338 s on 16 vCPUs (Intel Xeon 6975P-C).", "r²SCAN+rVV10 relaxation of a molecule in our DFT code, with the learned potential PET-MAD choosing the steps (2 atoms): 13 s on 8 vCPUs (AMD EPYC).", "r²SCAN+rVV10 single point of a molecule in our DFT code, with a search for lower electronic states (2 atoms): 21 s on 8 vCPUs (AMD EPYC).", "rev-vdW-DF2 single point of a molecule in our DFT code, with a search for lower electronic states (2 atoms): 13 s on 8 vCPUs (AMD EPYC).", "RPBE single point of a molecule in our DFT code, with a search for lower electronic states (2 atoms): 8 s on 8 vCPUs (AMD EPYC).", "HSE06-D3(BJ) single point of a molecule in our DFT code, with a search for lower electronic states (2 atoms): 14 s on 8 vCPUs (AMD EPYC).", "ωB97M-V single point of a molecule in our DFT code, with a search for lower electronic states (2 atoms): 98 s on 8 vCPUs (AMD EPYC).", "HSE06-D3(BJ) single point in our DFT code, with a search for lower electronic states (74 atoms): 23 s on one H100.", "ωB97M-V single point in our DFT code, with a search for lower electronic states (74 atoms): 72 s on one H100."]}